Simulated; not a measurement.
{"film": "amorphous In–Ga–Zn oxide (In:Ga:Zn = 1:2:1)", "defect": "one F in place of an O", "series": "F atoms in place of O in amorphous In–Ga–Zn oxide (In:Ga:Zn = 1:2:1), from site to site", "method": "Plane-wave PAW DFT in our DFT code, at the one k-point (¼, ¼, ¼) and at the film's own fixed lattice. r²SCAN found the structures, with the middle of a smooth cutoff at 330 eV in the searches and then at 540 eV. HSE06, DD-PBE0 and HISS are single points at those structures, at 510 eV. DD-PBE0 has 1/ε∞ = 0.287 of exact exchange, by the film's calculated ε∞, and HISS is a double range-separated hybrid. An even number of electrons was relaxed without spin, and then tested for a lower magnetic state in r²SCAN, but not in the hybrids. \"HSE06, relaxed\" is no single point, but has each structure converged again in HSE06. At each charge DFT relaxed starting structures about the site. Where a first round of those gave a form of the wanted sort, with an even number of electrons, a learned potential proposed more. The lowest form of that sort was taken, which needn't be the lowest in the cell. Where hops were searched, it then settled, step by step, into any lower minimum that it reaches with its charge kept, either over less than 0.2 eV or, if that minimum is no hop away, by a way no higher than its lowest hop. The film wasn't annealed about it. At +1 it's the ion F⁻ at the chosen O's site, or within 2.5 Å of it. At −1, r²SCAN searched for a form that traps two further electrons on metals, of which one lies within 4.2 Å of that site or of the ion. Where there is none, or the level (+1/−1) lies over the conduction edge, it's a shallow donor as far as this search shows, and any such trap is at most metastable. Its starts had the ion at or beside its site, so that form and level are for an ion that has had no time to diffuse away. Parting into a neutral vacancy and a distant ion is often lower, and is estimated apart, where both were calculated. That adds the vacancy's formation energy to that of the added ion that is its cell's lowest in r²SCAN, with no interaction or barrier. Charge 0 wasn't searched, since all three traps of one electron that we tested gave it to the band in a larger cell. A formation energy has the Fermi level at the same method's conduction edge, counts F from ½F₂ and O from ½O₂ at rest, and has Kumagai and Oba's correction for a charge's images. A level (q/q′) is the Fermi level at which those charges' lowest forms tie. Unless they say otherwise, levels are counted from the same method's conduction edge in the perfect cell, with its atoms at rest, so a positive one is in the band. The valence edge is that cell's highest filled level, and a level under it means that the holes would rather be in the band. Two charges' forms may lie at different places, and what is calculated from both then includes the energy of that move. The edges are from a 2×2×2 mesh through Γ. Electrons that spread over more than a quarter of the atoms are the band's, and give no value. Atoms' charges and spins, lengths and harmonic wavenumbers are r²SCAN's, the last with all but the defect's own atoms held. A free energy adds the ideal gases, those atoms' modes and an O₂'s spin states, less the chosen O's three modes for each O of the film that those atoms include or replace, and no other change in the film's vibrations or edges. To see whether the glass itself had relaxed, each of r²SCAN's forms was undone and relaxed, which can miss a gain. A form one hop away wasn't, and may include one. It's the end of a hop that was recorded, and others may end lower. In, Ga and Zn count as bonded to O, F or N within 2.65, 2.35 and 2.5 Å, and to Cl within 0.35 more. Two anions are bonded within 2.1 Å, or 2.3 with Cl. A metal's count of O leaves out an added O₂. Its bond to O is broken or made if it passes that length by 0.15 Å on both sides. Coordinates are in Å from the middle of the defect's anions, or from the O that has most of a lone hole, as are a form's distances to the chosen site and to other forms. The film's change leaves out any atom that is added or taken out, with its bonds.", "film's_making": "The film is modelled by 8 cubic, periodic and stoichiometric cells of 171 atoms, with no surface and no hydrogen of their own. A learned potential cooled each from a melt, at 10 K/ps from 1,900 to 700 K, at no pressure. r²SCAN relaxed the cells to zero pressure, though a cube keeps a shear stress of about 1 GPa, and aged them: it put a vacancy (neutral, and +2) or a proton at each O, or a hydride beside each metal atom, relaxed, undid that and relaxed again, and kept any form that was over 0.04 eV lower with no O–O or metal–metal bond. A wider search can still find lower ones. A sputtered or ALD film isn't made so, and its structure may differ.", "known_errors": "At 30 sites of ten such defects in three compositions, r²SCAN's search was repeated with up to twice the starts and other random shakes. Of their 55 forms, 51 kept their energy within 0.05 eV. The other four differed by 0.3 to 0.5 eV (20 to 35% of r²SCAN's mean gap), two each way, so a search can miss a lower form. The two that fell were among the five traps beside F or Cl, so the level (+1/−1) may well be too high, there by 0.15 eV. In cells four times as large, relaxed again in r²SCAN at the lower cutoff and with no new search, 55 formation energies moved by 0.13 eV, and 39 levels by 0.12 (root mean squares; both about 9% of that gap). Those of charged added O, of two holes and of two trapped electrons moved by up to 0.5. At the same structures, 16 r²SCAN levels differed in VASP by 0.04 eV, and 47 formation energies by 0.08 (root mean squares; 3 and 6% of that gap). From each method's conduction edge, 27 two-electron levels of added O, and of N, F or Cl in an O's place, lay on average 0.60 eV higher in r²SCAN than in the RPA with G₀W₀'s edge, and 0.42 higher in HSE06 (20 and 14% of G₀W₀'s gap). DD-PBE0's and HISS's differed from the RPA's by 2 and 4% of it (root mean squares).", "lab_check": "No energy or level of this defect in an amorphous film was compared with a measurement, so those and their trends with composition are unchecked. In crystals, the enthalpies of making ZnF₂ and GaF₃ from their metals' oxides and F₂, with O₂ given off, were compared with measured ones, at 298 K and with r²SCAN's harmonic modes. HSE06's were 2.5% off (0.05 eV for each F; a root mean square), within our bar of 0.2 eV, r²SCAN's and DD-PBE0's 3%, and HISS's 6%. In crystalline In₂O₃ and ZnO, r²SCAN's search found no form that traps further electrons. That agrees with measured films of In₂O₃ and (Mg,Zn)O, in which F is a shallow donor, though most of their F gives no carrier. HSE06's gap of amorphous InGaZnO₄ is 21% under measured ones, and DD-PBE0's and HISS's are 8 to 9% over.", "cell": {"atoms": "In18 Ga36 Zn18 O99", "side_Å": 13.02, "film's_density_g/cm³": 5.66}, "site": "cell 6, site 138 (InGa2), an O that was chosen at random, apart from its cell's others", "that_O_in_the_perfect_film": {"its_metals_(and_how_many_O_each_has)": "Ga at 1.82 Å (4 O), Ga at 1.90 Å (4 O), In at 2.20 Å (5 O)", "Bader_charge_e": -1.3, "electron's_potential_energy_over_the_mean_at_O_eV": -0.01, "atoms_within_3.5_Å_of_it_xyz": "O 0.00 0.00 0.00; Ga -0.89 -1.57 -0.25; Ga 1.62 -0.06 1.00; In 0.88 0.74 -1.87; O 2.52 0.59 -0.48; O -2.64 -0.94 0.23; O -0.96 -0.59 2.65; O 0.85 -1.24 -2.49; Ga -2.00 0.89 2.10; O 1.57 1.02 2.46; O -2.01 1.08 -2.15; O -0.44 -3.01 0.78; O 0.42 2.72 -1.59; O -2.53 1.87 0.50; O 2.21 -1.74 1.52; Zn -1.32 2.74 -0.99; Ga -3.08 0.54 -0.74; O -1.47 -2.49 -1.75"}, "cell's_gap_eV": {"r²SCAN": 1.63, "HSE06": 2.75, "DD-PBE0": 3.81, "HISS": 3.72, "HSE06, relaxed": 2.82}, "calculated_static_permittivity_in_the_correction": 12.2, "charges": [{"charge": "+1", "starting_structures": "35", "it_is": "a fluoride ion", "its_anions": [{"atom": "F", "its_metals_(and_how_many_O_each_has)": "Ga at 1.97 Å (3 O), Ga at 2.10 Å (4 O), In at 2.53 Å (4 O)", "Bader_charge_e": -0.8}], "from_the_chosen_site_Å": 0.42, "film's_change": {"furthest_move": "O by 0.81 Å", "move_over_0.5_Å": "2 O, 2 Zn and 2 In", "bonds_broken": "2 In–O, 1 Ga–O and 2 Zn–O", "bonds_made": "1 In–O, 1 Ga–O and 1 Zn–O"}, "atoms_within_3.5_Å_xyz": "F 0.00 0.00 0.00; Ga 1.81 -0.02 0.78; Ga -0.89 -1.74 -0.76; In 0.99 0.53 -2.27; O 0.22 -1.39 -2.20; O -1.25 -0.68 2.26; O 2.50 0.44 -0.84; O -2.62 -1.06 -0.24; O 1.57 1.01 2.22; Ga -2.24 0.82 1.68; O 2.27 -1.72 1.20; O -0.48 -3.02 0.53; O 0.27 2.43 -1.94; O -2.71 1.74 0.06; Zn 0.10 0.31 3.24; Zn -1.50 2.55 -1.47; Ga -3.24 0.39 -1.17", "its_own_atoms'_wavenumbers_cm⁻¹": [359, 293, 214], "formation_energy_eV": {"r²SCAN": -0.89, "HSE06": -0.7, "DD-PBE0": -0.27, "HISS": -0.34, "HSE06, relaxed": -0.66}, "of_which_the_images'_correction_in_r²SCAN_eV": 0.1, "to_add_for_a_free_energy_eV": {"against": "1 bar of F₂ and 0.2 bar of O₂"}}, {"charge": "−1", "starting_structures": "47, of which 31 shared their charge with a band, or had no bond to hold it", "it_is": "a fluoride ion, with two electrons trapped near it", "its_anions": [{"atom": "F", "its_metals_(and_how_many_O_each_has)": "Zn at 2.02 Å (3 O), Ga at 2.04 Å (5 O)", "Bader_charge_e": -0.81}], "trapped_electrons": {"of_the_highest_filled_level": "Ga with 3 O has 21% (and gains 0.69 e), Ga with 3 O has 16% (and gains 0.48 e)", "closest_of_those_metals": "Ga–Ga at 2.49 Å, against 3.18 in the perfect film"}, "from_the_chosen_site_Å": 1.83, "film's_change": {"furthest_move": "Zn by 1.23 Å", "move_over_0.5_Å": "3 Zn and 1 O", "bonds_broken": "4 Zn–O", "bonds_made": "1 In–O, 1 Ga–O and 3 Zn–O"}, "atoms_within_3.5_Å_xyz": "F 0.00 0.00 0.00; Zn -0.34 1.68 -1.06; Ga -1.38 -0.70 1.33; O -2.53 0.33 0.11; Ga 2.00 -1.91 0.26; O 2.15 -0.68 1.66; O -1.73 -2.21 -0.07; O -0.89 0.56 2.62; O 1.02 1.28 -2.30; O 1.69 2.21 0.59; Ga -2.42 -0.91 -1.26; In 1.20 -0.72 -2.56; O -1.23 -0.58 -2.63; In 0.19 2.19 2.10; Ga 0.02 -3.07 -0.68; O -1.08 2.95 0.48; O -0.35 -2.10 2.42; O 2.92 -0.98 -1.10; Zn 3.06 0.85 1.11", "its_own_atoms'_wavenumbers_cm⁻¹": [331, 312, 195], "trapped_electrons'_Kohn–Sham_level_from_the_conduction_edge_eV": {"r²SCAN": -0.81, "HSE06": -1.52, "DD-PBE0": -2.49, "HISS": -2.16, "HSE06, relaxed": -1.57}, "formation_energy_eV": {"r²SCAN": 0.79, "HSE06": 0.63, "DD-PBE0": 0.2, "HISS": 0.42, "HSE06, relaxed": 0.59}, "of_which_the_images'_correction_in_r²SCAN_eV": 0.1, "to_add_for_a_free_energy_eV": {"against": "1 bar of F₂ and 0.2 bar of O₂", "100 °C": -0.08}}], "between_the_charges'_forms_in_r²SCAN_Å": {"+1 and −1": 1.7}, "levels_from_the_conduction_edge_eV": {"(+1/−1)": {"r²SCAN": 0.84, "HSE06": 0.67, "DD-PBE0": 0.24, "HISS": 0.38, "HSE06, relaxed": 0.63}}, "stablest_of_these_charges_at_the_conduction_edge,_before_any_hop": {"r²SCAN": "+1", "HSE06": "+1", "DD-PBE0": "+1", "HISS": "+1", "HSE06, relaxed": "+1"}, "those_methods_agree_on_it": true, "formation_energy_of_this_site's_bare_vacancy,_before_any_settling_elsewhere,_by_charge_eV": {"+2": {"r²SCAN": 3.4, "HSE06": 3.59, "DD-PBE0": 4.54, "HISS": 4.69, "HSE06, relaxed": 3.65}, "0": {"r²SCAN": 3.82, "HSE06": 3.6, "DD-PBE0": 3.65, "HISS": 3.94, "HSE06, relaxed": 3.6}}, "energy_of_filling_it_from_½F₂,_with_electrons_at_the_conduction_edge_eV": {"from charge 0 to +1": {"r²SCAN": -4.71, "HSE06": -4.3, "DD-PBE0": -3.92, "HISS": -4.28, "HSE06, relaxed": -4.25}, "from charge +2 to +1": {"r²SCAN": -4.29, "HSE06": -4.29, "DD-PBE0": -4.82, "HISS": -5.03, "HSE06, relaxed": -4.31}}, "if_it_parts_into_that_vacancy_and_a_distant_ion": {"added_ions_compared_in_this_cell": 2, "formation_energy_of_the_lowest_at_−1_eV": {"r²SCAN": -3.45, "HSE06": -3.45, "DD-PBE0": -3.94, "HISS": -4.05, "HSE06, relaxed": -3.48}, "its_sum_with_the_neutral_vacancy's_eV": {"r²SCAN": 0.36, "HSE06": 0.15, "DD-PBE0": -0.3, "HISS": -0.11, "HSE06, relaxed": 0.11}, "that_sum_over_the_searched_form_at_−1_eV": {"r²SCAN": -0.43, "HSE06": -0.48, "DD-PBE0": -0.5, "HISS": -0.54, "HSE06, relaxed": -0.48}, "level_(+1/−1)_with_that_sum,_from_the_conduction_edge_eV": {"r²SCAN": 0.63, "HSE06": 0.43, "DD-PBE0": -0.01, "HISS": 0.11, "HSE06, relaxed": 0.39}}, "notes": ["At charge −1 the ion lies 1.8 Å from its site, so that form may be better seen as an added ion near a neutral vacancy.", "In r²SCAN, HSE06, DD-PBE0, HISS and relaxed HSE06 it's a shallow donor here, unless the ion can leave its site behind, and this form at −1 is at most metastable."], "note_on_the_runs": "A run of rough relaxations has up to four, with the time of all and the steps of the longest.", "run_times": ["rough r²SCAN relaxations of a search, in our DFT code, 39 runs (171 atoms): 88 to 2,613 s each on 4 vCPUs (AMD EPYC, Intel Xeon).", "relaxations with a learned potential, and not DFT (171 atoms): 10 s on one shared H100.", "r²SCAN relaxation and single point, in our DFT code, 3 runs (171 atoms): 286 to 532 s each on 8 vCPUs (AMD EPYC, Intel Xeon).", "single points in HSE06, DD-PBE0, HISS, with the search for lower states, in our DFT code, 2 runs (171 atoms): 918 to 931 s each on 16 vCPUs (AMD EPYC).", "HSE06 relaxation and single point, in our DFT code (171 atoms): 27 s on one H100.", "r²SCAN force constants by finite differences, in our DFT code, 3 runs (171 atoms): 170 to 404 s each on 8 vCPUs (AMD EPYC, Intel Xeon).", "HSE06 relaxation and single point, in our DFT code (171 atoms): 423 s on 16 vCPUs (AMD EPYC).", "the molecule F₂ in each method, with its modes, in our DFT code (2 atoms): 127 s on 8 vCPUs (AMD EPYC).", "the molecule O₂ in each method, in our DFT code (2 atoms): 88 s on one H200.", "rough r²SCAN relaxations of a search, in our DFT code (171 atoms): 49 s on 8 vCPUs (AMD EPYC).", "single points in HSE06, DD-PBE0, HISS, with the search for lower states, in our DFT code (171 atoms): 40 s on one H200.", "HSE06 relaxation and single point, in our DFT code (171 atoms): 26 s on one H200.", "single points in r²SCAN, HSE06, DD-PBE0, HISS, with the search for lower states, in our DFT code (171 atoms): 139 s on one H200.", "single points in HSE06, with the search for lower states, in our DFT code (171 atoms): 38 s on one H200."]}